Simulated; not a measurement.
{"formula": "Ca3GeO", "space_group": "Pm-3m", "property": "self-trapping of a carrier as a small polaron", "of": {"carrier": "electron"}, "method": {"name": "r²SCAN supercell at one k-point, searched from several distortions in PBEsol, with the carrier's self-interaction avoided by taking its energy from an orbital of the distorted, neutral cell and its forces from a run with a twentieth of it", "program": "VASP 6.6.1, with our DFT code for the permittivities", "known_error": "In 34 cases in oxides and halides, of which only three were free holes, it agreed with measurement on whether a carrier traps itself."}, "notes": ["A starting distortion around a single atom was calculated for Ca, and for no other element.", "The remaining notes are on the crystal's structure and ground state.", "A measured crystal that otherwise matches it is reported with a distortion to a lower symmetry, which the calculated one lacks."], "caution": "Some of these results are doubtful; see the notes after them.", "values": {"trapping_energy_eV": 0.0}, "structure": {"cell": {"a": 4.705}, "sites": [["Ca", "3c", 0, 0.5, 0.5], ["Ge", "1a", 0, 0, 0], ["O", "1b", 0.5, 0.5, 0.5]], "relaxed_in": "r²SCAN", "starting_structure": "a calculated one from the Materials Project"}, "ground_state": {"method": "r²SCAN", "program": "our DFT code", "energy_above_hull_meV_per_atom": 0, "magnetic_order": "none"}, "notes_on_the_results": {"notes": ["The supercell has 50 atoms, and its images lie 10.5 Å apart. In that cell, at one mean-value k-point, away from Γ, VASP relaxed two starting distortions with PBEsol, in which none bound the electron, and then the likeliest of them with r²SCAN. In r²SCAN, at that k-point, the undistorted cell's lowest empty orbital is 88% on Ca and 12% on Ge, counting only what lies within spheres about the atoms, which would miss much of it if it is s-like.", "No self-trapped electron was found. From the likeliest starting structure it spread too far to count as localised in both functionals, even when the forces that it exerts on the atoms were artificially increased. So the trapping energy is given as 0. A large polaron, wider than the cell, isn't ruled out.", "Another form of this crystal is 2 meV per atom lower, so this one may be unstable to a distortion that this supercell can't hold.", "The remaining notes are on the crystal's structure and ground state.", "In r²SCAN, a gap as narrow as this crystal's is often half the real one, or less."]}, "run_times": {"this_property": ["Our DFT code, r²SCAN single point (5 atoms, 5×5×5 k-mesh): 4 s on 4 vCPUs (AMD EPYC).", "Our DFT code, r²SCAN DFPT permittivity and Born charges with their ground state (5 atoms, 5×5×5 k-mesh): 36 s on 4 vCPUs (AMD EPYC).", "Our DFT code, r²SCAN DFPT Γ-point phonons with their ground state (5 atoms, 5×5×5 k-mesh): 2.2 min on 4 vCPUs (AMD EPYC)."]}}